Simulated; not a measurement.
{"formula": "AgScSe2", "space_group": "R3m", "property": "electric field gradients and quadrupole couplings", "method": {"name": "r²SCAN", "program": "dft", "known_error": "In our tests on 74 crystals, 83 quadrupole couplings of various elements lay typically 10% from the measured ones, and within 25% four times in five, though small ones can be far off."}, "notes": ["The gradients are for atoms at rest. Vzz is the tensor's principal value of largest size. A coupling is the size of eQVzz/h, for the isotope's tabulated quadrupole moment Q (Stone, IAEA, INDC(NDS)-0833, 2021). A site's number counts its element's sites in the structure's order.", "The remaining notes are on the crystal's structure and ground state.", "r²SCAN puts Cu's and Ag's filled d levels too high, so such a compound's gap is typically 0.6 to 1.1 eV too narrow, and can close."], "caution": "The crystal's structure or ground state is in some doubt; see the notes after the results.", "structure": {"cell": {"a": 3.925, "c": 21.397}, "sites": [["Ag", "3a", 0, 0, 0], ["Sc", "3a", 0, 0, 0.1481], ["Se", "3a", 0, 0, 0.407], ["Se", "3a", 0, 0, 0.8811]], "relaxed_in": "r²SCAN", "starting_structure": "a guess, made by putting other elements into another crystal's structure, and relaxing or resizing it with learned potentials"}, "values": {"sites": {"Ag": {"Vzz_1e21_V_per_m2": -7.43, "asymmetry": 0.0}, "Sc": {"Vzz_1e21_V_per_m2": -0.113, "asymmetry": 0.0, "Vzz_axis": "along c", "isotope": "45Sc", "quadrupole_coupling_size_MHz": 0.602, "highest_NQR_line_MHz": 0.129}, "Se1": {"Vzz_1e21_V_per_m2": 1.08, "asymmetry": 0.0}, "Se2": {"Vzz_1e21_V_per_m2": 9.21, "asymmetry": 0.0}}}, "ground_state": {"method": "r²SCAN", "program": "dft", "energy_above_hull_meV_per_atom": 8, "magnetic_order": "none"}, "notes_on_the_results": {"notes": ["The remaining notes are on the crystal's structure and ground state.", "Another structure of this formula, one from the Materials Project in space group P-3m1, lies 8 meV per atom below the crystal."]}, "run_times": {"this_property": ["r²SCAN single point with electric field gradients (4 atoms, 400 k-points): 8 s on 4 vCPUs (AMD EPYC)."]}}